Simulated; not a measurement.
{"formula": "MgMo3S4", "space_group": "P-1", "property": "dielectric response", "method": {"name": "r²SCAN perturbation theory, at 0 K", "program": "dft", "known_error": "In our tests against measurements, in r²SCAN, electronic permittivities over 5, in transition metals' compounds, were typically 16% too high (12 crystals), and static ones under 20 in those compounds were 13% off (10, mostly measured at room temperature)."}, "notes": ["In our tests on crystals that have gaps under 1.5 eV and no Pb or Bi, the electronic permittivity was up to 40% off.", "The indices and the reflectance, at normal incidence, hold well below the gap and above the vibrations, and the polarisability is by Clausius and Mossotti's relation. A single permittivity is a mean over directions, and the single index and the reflectance follow from the mean electronic permittivity. The principal indices are listed lowest first, and the birefringence is their spread.", "Tensors have x along a and y in the plane of a and b, and a Born tensor is that of the atom at its site's listed position, with a row for each direction of the field. An element's sites are numbered in the structure's order.", "The listed frequencies are harmonic, at Γ and transverse, with each degenerate set given once. Stability away from Γ wasn't calculated.", "The remaining notes are on the crystal's structure and ground state.", "The gap in r²SCAN is typically 20 to 30% too narrow, by our tests."], "caution": "Some of these results are doubtful; see the notes after them.", "values": {"static_permittivity": 19.2, "electronic_permittivity": 11.5, "ionic_permittivity": 7.73, "refractive_index": 3.39, "principal_refractive_indices": [3.236, 3.411, 3.515], "birefringence": 0.279, "reflectance_below_the_gap": 0.296, "electronic_polarisability_Å3_per_formula_unit": 26.3, "static_permittivity_tensor": [[15.5, 0.1, -1.6], [0.1, 22.0, 4.4], [-1.6, 4.4, 20.1]], "electronic_permittivity_tensor": [[11.5, -0.7, 0.1], [-0.7, 11.1, -0.5], [0.1, -0.5, 11.9]], "born_charges_e": [{"site": "Mg", "mean": 3.04, "tensor": [[3.18, 0.25, -0.28], [0.04, 2.42, 0.11], [0.26, 0.15, 3.51]]}, {"site": "Mo1", "mean": 0.46, "tensor": [[0.51, -0.04, -0.38], [0.36, 0.42, 0.62], [-0.72, -0.47, 0.46]]}, {"site": "Mo2", "mean": 1.02, "tensor": [[1.26, -1.22, -0.37], [-0.82, 1.22, -0.05], [0.21, 0.29, 0.58]]}, {"site": "Mo3", "mean": 0.73, "tensor": [[0.42, 0.31, 0.36], [-0.68, 0.81, -1.08], [0.61, -0.73, 0.97]]}, {"site": "S1", "mean": -1.36, "tensor": [[-2.32, 0.07, 0.81], [-0.02, -0.52, 0.39], [0.54, 0.47, -1.24]]}, {"site": "S2", "mean": -1.63, "tensor": [[-1.43, -0.53, -0.75], [-0.48, -1.73, -1.01], [-0.88, -0.74, -1.71]]}, {"site": "S3", "mean": -1.1, "tensor": [[-1.09, 0.53, 0.81], [0.55, -1.75, 0.28], [0.53, 0.23, -0.45]]}, {"site": "S4", "mean": -1.17, "tensor": [[-0.54, 0.63, -0.2], [1.06, -0.86, 0.74], [-0.55, 0.81, -2.12]]}], "infrared_active_frequencies_cm-1": [86, 167, 195, 202, 216, 227, 230, 242, 254, 261, 276, 293, 294, 302, 318, 320, 344, 352, 374, 386, 429], "permittivity_that_each_adds": [4.08, 1.64, 0.17, 0.02, 0.13, 0.05, 0.08, 0.15, 0.16, 0.06, 0.07, 0.04, 0.11, 0.06, 0.09, 0.08, 0.07, 0.04, 0.23, 0.11, 0.28], "other_optical_frequencies_cm-1": [110, 124, 136, 146, 152, 200, 215, 221, 233, 239, 248, 256, 265, 281, 291, 293, 300, 319, 329, 351, 358, 378, 388, 431], "highest_polar_longitudinal_frequency_cm-1": 446}, "structure": {"cell": {"a": 6.691, "b": 6.627, "c": 6.571, "alpha": 98.09, "beta": 90.94, "gamma": 100.07}, "sites": [["Mg", "2i", 0.1026, 0.291, -0.0169], ["Mo", "2i", 0.2359, 0.0313, 0.4164], ["Mo", "2i", 0.3962, 0.7282, 0.5411], ["Mo", "2i", 0.4562, 0.0957, 0.7694], ["S", "2i", 0.1128, 0.8767, 0.7312], ["S", "2i", 0.2101, 0.673, 0.2027], ["S", "2i", 0.2894, 0.3616, 0.636], ["S", "2i", 0.402, 0.2061, 0.1441]], "relaxed_in": "r²SCAN", "starting_structure": "a calculated one from the Materials Project"}, "ground_state": {"method": "r²SCAN", "program": "dft", "energy_above_hull_meV_per_atom": 0, "magnetic_order": "none"}, "notes_on_the_results": {"notes": ["The k-mesh may be coarse for the vibrations. It wasn't refined further, since a small error in their forces would change the static permittivity by under 4%.", "The least direct gap is only 1.44 eV in r²SCAN, whose gaps are usually too narrow, so the electronic permittivity and the figures that grow with it may be too large. In our tests r²SCAN's ε∞ was 7% above measurement in GaAs, but 29% in Cu₂O, whose band edge has d states.", "Of the 7.73 that the ions add to the mean permittivity, 4.08 comes from the vibration at 86 cm⁻¹ (kinetic energy 91% Mg) and 1.64 from that at 167 cm⁻¹ (88% Mg). The polar vibrations' mean frequency, weighted by what each adds and taken over inverse squares, is 111 cm⁻¹.", "The lowest optical vibration's kinetic energy is 91% Mg, and the highest one's 74% S, 13% Mg and 13% Mo.", "The structure's symmetry forbids piezoelectricity.", "The remaining notes are on the crystal's structure and ground state.", "The crystal's relaxation moved far from the starting structure."]}, "run_times": {"this_property": ["r²SCAN DFPT Γ-point phonons, permittivity and Born charges with their ground state (16 atoms, 90 k-points, further k-points of its own for the field's response): 74 s on 16 vCPUs (AMD EPYC)."]}}